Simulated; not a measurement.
{"formula": "C6H16AuBF4N4", "space_group": "C2/c", "property": "relaxed structure and formation energy", "method": {"name": "r²SCAN+rVV10", "program": "dft", "known_error": "On molecular and organic crystals with hydrogen in our tests, none with a Hubbard U, it put 14 formation energies 0.1 eV per atom below their measured enthalpies, and made volumes 5% too small, on average. Its competing phases and elements may have used any of our builds. Put on one zero, their energies agreed within 0.13 meV per atom in nine of ten, but about one magnetic run in fifty ended in another state."}, "notes": ["The values with spin–orbit coupling rest on a further run, with no atom moved. All the others leave it out.", "The hull is built from a list of measured and predicted phases of these elements, in the same method. Most of those were relaxed by a learned potential and then loosely by DFT, which in a few left the potential's cell as it was.", "In our tests the cohesive energies of 22 transition metals missed by 0.4 eV per atom on average, and a compound carries its elements' errors in proportion.", "The formation energy leaves out zero-point energy, which matters with so much hydrogen, and in our tests those of compounds rich in N–H bonds lay 0.06 to 0.19 eV per atom below their measured enthalpies.", "The cohesive energy is relative to free atoms, and not to free molecules.", "An organic compound can lie far above the hull and still keep, since its bonds change only over high barriers.", "The groups are judged by their atoms' distances, and leave out bonds to metals.", "A label such as N1 counts that element's sites, in the structure's order.", "Our list of phases has no other structure of this formula, so none was compared.", "In a crystal of molecules, the gap in r²SCAN+rVV10 was typically 35 to 45% narrower than by G₀W₀ in our tests.", "With spin–orbit coupling a gap in r²SCAN+rVV10 is usually too narrow, so it needn't be nearer the real one than the gap without."], "structure": {"cell": {"a": 11.79, "b": 14.308, "c": 6.654, "beta": 94.48}, "sites": [["N", "8f", 0.221, 0.0701, 0.1803], ["N", "8f", 0.2303, 0.9117, 0.1905], ["H", "8f", 0.0966, 0.1625, 0.0511], ["H", "8f", 0.0997, 0.4479, 0.2232], ["H", "8f", 0.12, 0.3385, 0.3437], ["H", "8f", 0.122, 0.1704, 0.3176], ["H", "8f", 0.134, 0.4418, 0.4877], ["H", "8f", 0.188, 0.1494, 0.6974], ["H", "8f", 0.1962, 0.4268, 0.8513], ["H", "8f", 0.2245, 0.2139, 0.1591], ["Au", "4e", 0, 0.9856, 0.25], ["B", "4e", 0, 0.6949, 0.25], ["C", "8f", 0.1495, 0.4103, 0.3427], ["C", "8f", 0.162, 0.1592, 0.1769], ["C", "8f", 0.1682, 0.011, 0.7006], ["F", "8f", 0.0571, 0.3617, 0.8974], ["F", "8f", 0.0792, 0.2489, 0.6596]], "relaxed_in": "r²SCAN+rVV10", "before_relaxation": {"source": "a measured one from the Crystallography Open Database", "space_group": "C2/c", "cell": {"a": 11.913, "b": 14.609, "c": 6.892, "beta": 94.59}, "sites": [["N", "8f", 0.221, 0.0693, 0.1801], ["N", "8f", 0.2252, 0.9137, 0.1883], ["H", "8f", 0.1045, 0.1606, 0.0775], ["H", "8f", 0.1113, 0.4397, 0.2363], ["H", "8f", 0.132, 0.3449, 0.3496], ["H", "8f", 0.1335, 0.1671, 0.3079], ["H", "8f", 0.1422, 0.4395, 0.4665], ["H", "8f", 0.1893, 0.1384, 0.7004], ["H", "8f", 0.2064, 0.4325, 0.8352], ["H", "8f", 0.2199, 0.2068, 0.1627], ["Au", "4e", 0, 0.9889, 0.25], ["B", "4e", 0, 0.6952, 0.25], ["C", "8f", 0.1552, 0.4091, 0.3437], ["C", "8f", 0.1651, 0.1583, 0.1822], ["C", "8f", 0.1666, 0.0092, 0.7004], ["F", "8f", 0.0562, 0.3596, 0.8908], ["F", "8f", 0.0781, 0.2499, 0.663]]}}, "values": {"formation_energy_eV_per_atom": -0.635, "energy_above_hull_meV_per_atom": 152, "cohesive_energy_eV_per_atom": 4.28, "band_gap_eV": 2.24, "gap_is_direct": true, "least_direct_gap_eV": 2.24, "density_g_per_cm3": 2.54, "volume_Å3_per_atom": 8.74, "magnetic_order": "none", "formation_energy_with_spin_orbit_eV_per_atom": -0.635, "band_gap_with_spin_orbit_eV": 2.11, "least_direct_gap_with_spin_orbit_eV": 2.11, "covalent_groups_of_non_metals_per_formula_unit": {"C3H8N2": 2, "BF4": 1}, "dimensions_of_bonding": 0, "is_polar": false, "nearest_neighbours_Å": {"N–H": 1.01, "H–C": 1.09, "N–C": 1.33, "B–F": 1.4, "Au–C": 2.04}, "neighbours": {"N1 and N2": "1 H at 1.01 Å and 2 C at 1.33 to 1.45 Å (C–N–C 123 to 124°)", "H1, H2, H3, H4, H5 and H8": "1 C at 1.09 Å", "H6 and H7": "1 N at 1.01 Å, facing 1 F at 1.92 to 1.93 Å (N–H···F 154 to 165°)", "Au": "2 C at 2.04 Å (177° apart)", "B": "4 F at 1.40 Å", "C1 and C2": "3 H at 1.09 Å and 1 N at 1.45 Å", "C3": "2 N at 1.33 Å (117° apart) and 1 Au at 2.04 Å", "F1 and F2": "1 B at 1.40 Å"}, "shortest_distances_of_other_pairs_Å": {"Au–Au": 3.35}, "lowest_mixture_of_other_formulas": [{"formula": "NH4F", "space_group": "P-43m", "share_of_atoms": 0.562, "formation_energy_eV_per_atom": -0.962, "structure_is_from": "our own calculations"}, {"formula": "C", "share_of_atoms": 0.164}, {"formula": "CH4", "space_group": "I-43m", "share_of_atoms": 0.117, "formation_energy_eV_per_atom": -0.258, "structure_is_from": "the Materials Project"}, {"formula": "BNH3F3", "space_group": "Pbca", "share_of_atoms": 0.083, "formation_energy_eV_per_atom": -1.88, "structure_is_from": "the Materials Project"}, {"formula": "BN", "space_group": "P6_3/mmc", "share_of_atoms": 0.042, "formation_energy_eV_per_atom": -1.409, "structure_is_from": "the Materials Project"}, {"formula": "Au", "share_of_atoms": 0.031}], "energy_above_that_mixture_meV_per_atom": 152}, "measured": ["Measured at 90 K: a = 11.913 Å, b = 14.609 Å, c = 6.892 Å and β = 94.59° (White-Morris et al., Journal of the American Chemical Society, 2002; COD 4114659). The relaxed volume is 6.4% smaller. In the measured cell, the relaxed fractional coordinates put every atom but H within 0.07 Å of its measured place, and every H within 0.20 Å. A measured place of H is often rough, above all where it was found with X-rays, which hardly see H and put it too near the atom that it is bonded to.", "Measured: volume 9.34 Å³/atom (90 K, diffraction)."], "notes_on_the_results": {"notes": ["DFT reaches this structure both by itself and after a learned potential has taken the relaxation's first steps. No distortion of lower symmetry was looked for, except any that an order of spins or orbitals brings, so the crystal may be unstable against one.", "Its volume ends 6% smaller than in the measured structure from which it began. The calculation leaves out thermal and zero-point expansion.", "The strongest bonds, judged by their lengths, form separate AuC₆N₄H₁₆ and BF₄ groups, and the shortest contact between those is H–F at 1.92 Å. Between atoms other than H it is N–F at 2.88 Å.", "The formation energy is relative to N₂ molecules, H₂ molecules, fcc Au, α-rhombohedral B, graphite and F₂ molecules.", "The NH₄F in the mixture lies 11 meV per atom below a measured form, which is in space group P6_3mc (COD 2107259).", "The relaxed crystal is itself among the listed phases, and the Materials Project or the COD lists a sample in its space group.", "No moments survive from a start with parallel spins.", "The band gap is direct, at the zone-boundary point k = (0.5, 0.5, 0). Here k is in the reciprocal axes of the conventional cell."]}, "run_times": {"relaxation_and_ground_state": ["The learned potential PET-MAD, first guess at the structure, which DFT may not use (64 atoms): 52 s on 4 vCPUs (AMD EPYC).", "r²SCAN+rVV10 single point, 3 runs (64 atoms): from 6 s (12 k-points) to 21 s (16 k-points, spin-polarised) on 16 vCPUs, summing to 45 s.", "r²SCAN+rVV10 relaxation, 3 runs (64 atoms): from 27 s (80 k-points, 2 steps) to 42 s (12 k-points, 9 steps) on 16 vCPUs (Intel Xeon), summing to 1.9 min.", "r²SCAN+rVV10 single point with band energies, 2 runs (64 atoms, 16 k-points): 31 s (bands at 19 k-points) and 33 s (bands at 66 k-points) on 16 vCPUs (Intel Xeon).", "r²SCAN+rVV10+SOC single point with band energies, 2 runs (64 atoms, 12 k-points): 27 s (with a search for the band edges over many further k-points) and 30 s (bands at 9 k-points) on 16 vCPUs (Intel Xeon).", "Together these used 77 vCPU-minutes."]}}